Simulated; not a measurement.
{"formula": "InSiTe3", "space_group": "C2/m", "property": "Seebeck coefficient against doping and temperature", "of": {"carriers": "electrons"}, "method": {"name": "Boltzmann equation at a constant relaxation time, on HSE06's bands with spin–orbit coupling, as our own script fitted them to its levels and r²SCAN's", "program": "The DFT code and BoltzTraP2 26.3.1", "known_error": "In our tests on 16 doped crystals with gaps under 1 eV in r²SCAN, it missed 66 measured coefficients by 20 μV/K in the median, and nine in ten by under 70."}, "notes": ["BoltzTraP2 interpolated the bands from 368 k-points that symmetry leaves distinct, and misses further points near the edges by about 3 meV.", "Each mass is that of one parabolic band with as many electrons and the same conductivity or Seebeck coefficient. Those are of the electrons alone, and count the undoped crystal's own among them.", "The values without an axis are for grains of all orientations side by side. In so low a symmetry the axes are the conductivity's principal ones, which are found anew at each doping and temperature.", "While one sign of carrier conducts, the coefficient depends on how the relaxation time changes with energy, and not on its length. The second set of values has scattering in proportion to the density of states, which in doped crystals missed measurements by more, nearly always falling short, and sometimes had the wrong sign.", "The highest power factor is sought among the dopings of 10¹⁷ to 10²¹ per cm³ that give the coefficient the carriers' own sign, and leave the Fermi level within 0.5 eV of the gap.", "Doping only moves the Fermi level in the static crystal's bands, which is crude at 10²¹ per cm³. Phonon drag and polarons are left out, and whether the crystal can be so doped or so heated isn't calculated.", "The remaining notes are on the crystal's structure and ground state.", "Without spin–orbit coupling, a narrow gap in r²SCAN+rVV10 of a compound of Sb, Te, Hg or Tl can be too wide as well as too narrow.", "With spin–orbit coupling a gap in r²SCAN+rVV10 is usually too narrow, so it needn't be nearer the real one than the gap without."], "caution": "Some of these results are doubtful; see the notes after them.", "values": {"net_doping_per_cm3": [1e+18, 1e+19, 1e+20, 1e+21], "seebeck_coefficient_microvolt_per_K": {"300 K": [-498, -302, -133, -44], "600 K": [-603, -406, -220, -79], "900 K": [-484, -463, -273, -107]}, "seebeck_coefficient_with_scattering_by_density_of_states_microvolt_per_K": {"300 K": [-436, -242, -74, -25], "600 K": [-530, -333, -149, -48], "900 K": [-333, -391, -206, -71]}, "seebeck_coefficient_by_axis_microvolt_per_K": {"best conducting": {"300 K": [-494, -300, -133, -35], "600 K": [-602, -405, -219, -67], "900 K": [-498, -458, -267, -92]}, "second": {"300 K": [-492, -297, -128, -41], "600 K": [-596, -399, -212, -78], "900 K": [-552, -457, -266, -106]}, "third": {"300 K": [-516, -319, -139, -64], "600 K": [-617, -420, -232, -104], "900 K": [-380, -482, -295, -132]}}, "conductivity_over_relaxation_time_1e18_per_ohm_m_s": {"300 K": [0.053, 0.53, 4.9, 33], "600 K": [0.045, 0.45, 4.3, 33], "900 K": [0.053, 0.39, 3.8, 31]}, "conductivity_over_relaxation_time_by_axis_1e18_per_ohm_m_s": {"best conducting": {"300 K": [0.078, 0.77, 7.1, 49], "600 K": [0.065, 0.65, 6.2, 46], "900 K": [0.073, 0.56, 5.4, 42]}, "second": {"300 K": [0.052, 0.51, 4.5, 27], "600 K": [0.042, 0.42, 3.9, 27], "900 K": [0.045, 0.35, 3.4, 26]}, "third": {"300 K": [0.03, 0.31, 3.1, 24], "600 K": [0.029, 0.29, 2.8, 25], "900 K": [0.04, 0.27, 2.7, 26]}}, "undoped_seebeck_coefficient_microvolt_per_K": {"600 K": 49, "900 K": -70}, "undoped_seebeck_coefficient_with_scattering_by_density_of_states_microvolt_per_K": {"600 K": 372, "900 K": 108}, "undoped_seebeck_coefficient_by_axis_microvolt_per_K": {"best conducting": {"600 K": 49, "900 K": -83}, "second": {"600 K": 388, "900 K": 152}, "third": {"600 K": -549, "900 K": -363}}, "undoped_conductivity_over_relaxation_time_1e18_per_ohm_m_s": {"600 K": 0.00092, "900 K": 0.034}, "undoped_conductivity_over_relaxation_time_by_axis_1e18_per_ohm_m_s": {"best conducting": {"600 K": 0.0013, "900 K": 0.045}, "second": {"600 K": 0.00093, "900 K": 0.033}, "third": {"600 K": 0.00053, "900 K": 0.023}}, "undoped_carriers_of_each_sign_per_cm3": {"600 K": 9500000000000000.0, "900 K": 4.6e+17}, "fermi_level_above_the_conduction_band_bottom_eV": {"300 K": [-0.09, -0.02, 0.06, 0.25], "600 K": [-0.23, -0.11, 0.02, 0.24], "900 K": [-0.39, -0.23, -0.04, 0.22]}, "conductivity_mass_in_electron_masses": {"300 K": [0.53, 0.53, 0.57, 0.84], "600 K": [0.62, 0.63, 0.66, 0.86], "900 K": [0.72, 0.72, 0.74, 0.9]}, "seebeck_mass_in_electron_masses": {"300 K": [1.0, 1.0, 1.1, 1.5], "600 K": [1.2, 1.2, 1.2, 1.4], "900 K": [1.2, 1.3, 1.3, 1.3]}, "highest_power_factor_over_relaxation_time_1e10_W_per_m_K2_s": {"300 K": 8.8, "600 K": 25, "900 K": 40}, "doping_at_that_power_factor_per_cm3": {"300 K": 1e+20, "600 K": 3e+20, "900 K": 5e+20}, "seebeck_coefficient_at_that_power_factor_microvolt_per_K": {"300 K": -120, "600 K": -137, "900 K": -153}, "gap_of_these_bands_eV": 0.91}, "structure": {"cell": {"a": 7.067, "b": 12.245, "c": 7.675, "beta": 107.58}, "sites": [["In", "4g", 0, 0.1669, 0], ["Si", "4i", 0.4477, 0, 0.8418], ["Te", "4i", 0.2461, 0, 0.2591], ["Te", "8j", 0.2449, 0.1696, 0.7413]], "relaxed_in": "r²SCAN+rVV10", "starting_structure": "a calculated one from the Alexandria database"}, "ground_state": {"method": "r²SCAN+rVV10", "program": "dft", "energy_above_hull_meV_per_atom": 0, "magnetic_order": "none"}, "notes_on_the_results": {"notes": ["The bands are r²SCAN's, corrected by a fit to HSE06's own levels at 38 k-points. Near the edges the fit misses a point that is left out of it by about 4 meV, on average.", "The bands have a gap of 0.91 eV, against a gap of 0.66 eV in r²SCAN with spin–orbit coupling. HSE06 was made self-consistent on a thin k-mesh, which can widen a narrow gap by about 0.05 eV.", "Within 0.3 eV of their bottom, the conduction bands have minima at a point near k = (0.58, 0.02, −0.4) (2 valleys) and at Γ (one valley, 0.24 eV higher). Here k is in the reciprocal axes of the conventional cell. Valleys with a barrier of under 15 meV between them count as one.", "The undoped crystal's own electrons and holes change the coefficient by 10 μV/K or more up to 10¹⁸ per cm³ at 900 K, and the second set's often at heavier doping and lower temperature too. Those values hang on the gap, and on giving electrons and holes the same relaxation time.", "The undoped values hang on the gap, and the coefficient above all on the assumption that electrons and holes have the same relaxation time. At 900 K the two sets disagree even in its sign, so the bands alone don't settle it. At 600 K they hold only for a perfect crystal, since a real one's defects can outnumber so few carriers. At 300 K the gap is too wide for the sums to give them."]}, "run_times": {"this_property": ["r²SCAN single point, 2 runs (10 atoms): 6 s (30 k-points) and 16 s (135 k-points) on 4 vCPUs (AMD EPYC).", "r²SCAN single point with band energies (10 atoms, 80 k-points, bands at 131 k-points): 10 s on 16 vCPUs (AMD EPYC).", "r²SCAN single point with band energies, 2 runs (10 atoms, 80 k-points): 12 s (bands at 35 k-points) and 12 s (bands at 30 k-points) on 4 vCPUs (AMD EPYC).", "r²SCAN+SOC single point with band energies, 8 runs (10 atoms, 4×4×4 k-mesh): from 15 s (bands at 8 k-points) to 40 s (bands at 102 k-points) on 16 vCPUs (AMD EPYC), summing to 3.5 min.", "Gaussian-process model of a hybrid's correction to the bands, 3 runs: 1 to 2 s each on 4 vCPUs (AMD EPYC), summing to 4 s.", "HSE06+SOC single point with band energies, 2 runs (10 atoms, 18 k-points, light settings): 73 s (bands at 12 k-points) and 2.4 min (bands at 18 k-points) on 16 vCPUs (AMD EPYC).", "BoltzTraP2, band interpolation and Boltzmann transport (10 atoms, 6 bands, 368 irreducible k-points): 4 s on 4 vCPUs (AMD EPYC).", "BoltzTraP2, band interpolation and search for valleys (10 atoms, 6 bands, 368 irreducible k-points): 3 s on 4 vCPUs (AMD EPYC).", "Together these used 2.0 vCPU-hours."]}}